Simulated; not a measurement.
{"formula": "La2ZnIn8", "space_group": "P4/mmm", "property": "plasma frequency and Fermi velocity", "method": {"name": "r²SCAN", "program": "The DFT code and BoltzTraP2 26.3.1", "known_error": "In our tests on 28 metals, its plasma frequencies missed the measured ones by 13% in the median and were mostly too high, most of all in the magnets Fe and FeSn, at 1.7 and 2.6 times the measured."}, "notes": ["BoltzTraP2 interpolated the bands from 3200 irreducible k-points. The sums over the Fermi surface are at 300 K, without spin–orbit coupling. The plasma frequency is Drude's, unscreened. All electrons are taken to have one mean free path λ, which isn't calculated. Correlations that make electrons heavier are left out."], "values": {"plasma_frequency_eV": 5.02, "rms_fermi_velocity_1e5_m_per_s": 7.73, "resistivity_times_mean_free_path_1e-16_ohm_m2": 16.1, "lowest_plasma_frequency_eV": 4.46, "highest_plasma_frequency_eV": 5.28, "resistivity_times_mean_free_path_along_best_axis_1e-16_ohm_m2": 15.3, "resistivity_times_mean_free_path_along_worst_axis_1e-16_ohm_m2": 18.3}, "structure": {"cell": {"a": 4.839, "c": 12.286}, "sites": [["La", "2g", 0, 0, 0.3083], ["Zn", "1a", 0, 0, 0], ["In", "2e", 0, 0.5, 0.5], ["In", "2h", 0.5, 0.5, 0.3074], ["In", "4i", 0, 0.5, 0.1236]], "relaxed_in": "r²SCAN", "starting_structure": "a calculated one from the Alexandria database"}, "ground_state": {"method": "r²SCAN", "program": "dft", "energy_above_hull_meV_per_atom": 28, "magnetic_order": "none"}, "notes_on_the_results": {"notes": ["The plasma frequency is 5.28 eV in the ab plane and 4.46 along c, with a root mean square of 5.02. On their own k-mesh, these sums have 0.42 states per eV and atom at the Fermi level.", "The resistivity times λ is 15.3 × 10⁻¹⁶ Ω m² in the ab plane and 18.3 along c, with a harmonic mean of 16.1."]}, "run_times": {"this_property": ["r²SCAN single point with band energies (11 atoms, 144 k-points, bands at 40 k-points): 19 s on 4 vCPUs (AMD EPYC).", "r²SCAN single point with band energies, 11 runs (11 atoms, 144 k-points): from 9 s (bands at 84 k-points) to 60 s (bands at 1,600 k-points) on 16 vCPUs (AMD EPYC), summing to 6.1 min.", "BoltzTraP2, band interpolation and Boltzmann transport, 5 runs (11 atoms): from 5 s (5 bands, 40 irreducible k-points) to 15 s (6 bands, 1,245 irreducible k-points) on 4 vCPUs (AMD EPYC), summing to 40 s.", "BoltzTraP2, band interpolation and Boltzmann transport (11 atoms, 6 bands, 3,200 irreducible k-points): 52 s on 32 vCPUs (Intel Xeon).", "Together these used 2.1 vCPU-hours."]}}